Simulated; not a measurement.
{"formula": "SrAgSF", "space_group": "P4/nmm", "property": "surface energy and band edges", "of": {"face": "(1 0 2)", "termination": "AgF, with S at 0.34 Å beneath it as cut"}, "method": {"name": "r²SCAN on a slab, with HSE06 for the band edges that are marked so", "program": "dft", "known_error": "In our tests on ten faces, ionisation energies were on average 0.4 eV off in HSE06 and 0.8 in r²SCAN, and up to 1.1 and 1.7 too low (MgO), and seven faces' affinities 0.3 and 0.4 eV off on average, and up to 0.9 and 1.2; the surface energy is untested."}, "notes": ["The band edges are the crystal's own, and leave out the face's states in the gap.", "The cut breaks 8.1 Sr–S (3.19 Å), 4.0 Ag–Ag (2.88 Å), 4.0 Ag–S (2.69 Å) and 4.0 Sr–F (2.48 Å) bonds per nm², for the two new faces together.", "The Ag–Ag pairs were taken for bonds by their distances alone. Here those atoms are at most weakly bonded to each other, so those pairs are better read as contacts.", "The slab is bare and stoichiometric. A learned potential (PET-OMat) chose its cut and starting positions, from which r²SCAN relaxed it, with its middle held. A reconstruction may have been missed.", "The remaining notes are on the crystal's structure and ground state.", "r²SCAN puts Cu's and Ag's filled d levels too high, so such a compound's gap is typically 0.6 to 1.1 eV too narrow, and can close."], "structure": {"origin_choice": 2, "cell": {"a": 4.066, "c": 9.117}, "sites": [["Ag", "2a", 0.75, 0.25, 0], ["Sr", "2c", 0.25, 0.25, 0.345], ["S", "2c", 0.25, 0.25, 0.8067], ["F", "2b", 0.75, 0.25, 0.5]], "relaxed_in": "r²SCAN", "starting_structure": "a calculated one from the Materials Project", "slab": {"atoms": 48, "thickness_A": 18.2, "surface_cell": {"a": 4.07, "b": 12.22, "gamma": 90.0}}}, "values": {"surface_energy_J_per_m2": 0.56, "ionisation_energy_eV": 4.67, "electron_affinity_eV": 2.98, "ionisation_energy_hse06_eV": 5.07, "electron_affinity_hse06_eV": 2.76, "gap_at_face_eV": 1.2, "filled_surface_states_above_valence_top_eV": 0.5, "tensile_surface_stress_averaged_over_directions_N_per_m": 0.6, "outer_atoms_move_out_from_slab_middle_A": {"Ag": -0.33, "F": 0.01}}, "ground_state": {"method": "r²SCAN", "program": "dft", "energy_above_hull_meV_per_atom": 0, "magnetic_order": "none"}, "run_times": {"this_property": ["The learned potential PET-OMat, first guess at the structure, which DFT may not use (8 atoms): 11 s on 4 vCPUs (AMD EPYC).", "The learned potential PET-OMat, screening and relaxations of candidate slabs, 3 runs (at most 128 atoms): from 38 s (1 face) to 5.7 min (12 faces) on 16 vCPUs (AMD EPYC), summing to 7.5 min.", "r²SCAN relaxation in a fixed cell, 8 runs (cell with vacuum): from 14 s (24 atoms, 8 k-points, 5 steps) to 42 s (40 atoms, 8 k-points, 8 steps) on 16 vCPUs (AMD EPYC), summing to 3.5 min.", "r²SCAN single point, 11 runs: from 6 s (8 atoms, 80 k-points) to 52 s (32 atoms, 16 k-points, cell with vacuum) on 4 vCPUs (AMD EPYC), summing to 4.4 min.", "r²SCAN single point, 4 runs (cell with vacuum): from 16 s (40 atoms, 15 k-points) to 29 s (48 atoms, 16 k-points) on 16 vCPUs (AMD EPYC), summing to 84 s.", "r²SCAN single point with band energies, 4 runs (cell with vacuum): from 32 s (40 atoms, 15 k-points, bands at 21 k-points) to 58 s (48 atoms, 16 k-points, bands at 28 k-points) on 16 vCPUs (AMD EPYC), summing to 3.0 min.", "r²SCAN single point with band energies, 2 runs (8 atoms, bands at 1 k-point): 5 s (75 k-points) and 6 s (64 k-points) on 4 vCPUs (AMD EPYC).", "HSE06 single point (8 atoms, 64 k-points): 10 s on 16 vCPUs (AMD EPYC).", "HSE06 single point, 4 runs (cell with vacuum): from 2.9 min (24 atoms, 6 k-points) to 4.2 min (32 atoms, 3 k-points) on 16 vCPUs (AMD EPYC), summing to 14 min.", "Together these used 8.3 vCPU-hours.", "These runs were for 4 cuts of its faces together."]}}